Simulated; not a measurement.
{"formula": "AlSe", "space_group": "P-6m2", "property": "electric field gradients and quadrupole couplings", "method": {"name": "r²SCAN+rVV10", "program": "dft", "known_error": "In our tests on 74 crystals, 83 quadrupole couplings of various elements lay typically 10% from the measured ones, and within 25% four times in five, though small ones can be far off."}, "notes": ["The gradients are for atoms at rest. Vzz is the tensor's principal value of largest size. A coupling is the size of eQVzz/h, for the isotope's tabulated quadrupole moment Q (Stone, IAEA, INDC(NDS)-0833, 2021). A site's number counts its element's sites in the structure's order.", "The remaining notes are on the crystal's structure and ground state.", "The gap in r²SCAN+rVV10 is typically 20 to 30% too narrow, by our tests."], "structure": {"cell": {"a": 3.747, "c": 16.442}, "sites": [["Al", "2g", 0, 0, 0.0784], ["Al", "2h", "1/3", "2/3", 0.4216], ["Se", "2g", 0, 0, 0.352], ["Se", "2i", "2/3", "1/3", 0.148]], "relaxed_in": "r²SCAN+rVV10", "starting_structure": "a calculated one from the Alexandria database"}, "values": {"sites": {"Al1": {"Vzz_1e21_V_per_m2": -3.45, "asymmetry": 0.0, "Vzz_axis": "along c (towards a neighbouring Al)", "isotope": "27Al", "quadrupole_coupling_size_MHz": 12.2, "highest_NQR_line_MHz": 3.67}, "Al2": {"Vzz_1e21_V_per_m2": -3.46, "asymmetry": 0.0, "Vzz_axis": "along c (towards a neighbouring Al)", "isotope": "27Al", "quadrupole_coupling_size_MHz": 12.3, "highest_NQR_line_MHz": 3.68}, "Se1": {"Vzz_1e21_V_per_m2": -7.74, "asymmetry": 0.0}, "Se2": {"Vzz_1e21_V_per_m2": -7.68, "asymmetry": 0.0}}}, "ground_state": {"method": "r²SCAN+rVV10", "program": "dft", "energy_above_hull_meV_per_atom": 11, "magnetic_order": "none"}, "notes_on_the_results": {"notes": ["By Löwdin's projections, Al1's p orbital along the axis of Vzz holds 0.77 electrons, and the two across it 0.50 each on average; Al2's p orbital along the axis of Vzz holds 0.77 electrons, and the two across it 0.50 each on average. These counts move charge from anions to cations, so they compare only between sites with like neighbours, and to about 0.03 electron. In our tests such counts followed large changes of a gradient, but not always those of about 10%."]}, "run_times": {"this_property": ["r²SCAN+rVV10 single point with electric field gradients (8 atoms, 300 k-points): 11 s on 4 vCPUs (AMD EPYC).", "r²SCAN+rVV10 single point (8 atoms, 300 k-points): 16 s on 4 vCPUs (AMD EPYC).", "Together these used 1.8 vCPU-minutes."]}}